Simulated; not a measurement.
{"formula": "SrAl2Te4", "space_group": "I422", "property": "dielectric response", "method": {"name": "r²SCAN perturbation theory for the field, and r²SCAN+rVV10 finite displacements for the vibrations, at 0 K", "program": "dft", "known_error": "In our tests against measurements, in r²SCAN, electronic permittivities of main-group and closed-shell compounds were typically 4% too high (65 crystals), and static ones under 20 were 4% off (85, mostly measured at room temperature)."}, "notes": ["The indices and the reflectance, at normal incidence, hold well below the gap and above the vibrations, and the polarisability is by Clausius and Mossotti's relation. A single permittivity is a mean over directions, and the single index and the reflectance follow from the mean electronic permittivity. The principal indices are listed lowest first, and the birefringence is their spread.", "Tensors have x along a and y in the plane of a and b, and a Born tensor is that of the atom at its site's listed position, with a row for each direction of the field.", "The listed frequencies are harmonic, at Γ and transverse, with each degenerate set given once. Stability away from Γ wasn't calculated.", "The static permittivity is for a cell that keeps its shape, so it leaves out any part from a piezoelectric strain.", "The values leave out spin–orbit coupling.", "The remaining notes are on the crystal's structure and ground state.", "The gap in r²SCAN+rVV10 is typically 20 to 30% too narrow, by our tests.", "With spin–orbit coupling a gap in r²SCAN+rVV10 is usually too narrow, so it needn't be nearer the real one than the gap without."], "caution": "The crystal's structure or ground state is in some doubt; see the notes after the results.", "structure": {"cell": {"a": 8.312, "c": 6.688}, "sites": [["Sr", "2a", 0, 0, 0], ["Al", "4c", 0, 0.5, 0], ["Te", "8j", 0.1727, 0.6727, 0.25]], "relaxed_in": "r²SCAN+rVV10", "starting_structure": "a calculated one from the Materials Project"}, "values": {"static_permittivity": 10.9, "electronic_permittivity": 6.6, "ionic_permittivity": 4.32, "refractive_index": 2.57, "principal_refractive_indices": [2.472, 2.472, 2.755], "birefringence": 0.283, "reflectance_below_the_gap": 0.193, "electronic_polarisability_Å3_per_formula_unit": 35.9, "static_permittivity_tensor": [[9.79, 0, 0], [0, 9.79, 0], [0, 0, 13.2]], "electronic_permittivity_tensor": [[6.11, 0, 0], [0, 6.11, 0], [0, 0, 7.59]], "born_charges_e": [{"site": "Sr", "mean": 2.7, "tensor": [[2.96, 0, 0], [0, 2.96, 0], [0, 0, 2.18]]}, {"site": "Al", "mean": 2.43, "tensor": [[2.04, 0, 0], [0, 1.96, 0], [0, 0, 3.3]]}, {"site": "Te", "mean": -1.89, "tensor": [[-1.74, -0.2, -0.26], [-0.2, -1.74, 0.26], [-0.41, 0.41, -2.2]]}], "infrared_active_frequencies_cm-1": [40, 76, 81, 84, 112, 264, 289, 313], "permittivity_that_each_adds": [0.45, 0.25, 0.54, 0.6, 1.14, 0.02, 0.81, 0.51], "other_optical_frequencies_cm-1": [75, 116, 124, 149, 353], "highest_polar_longitudinal_frequency_cm-1": 333}, "ground_state": {"method": "r²SCAN+rVV10", "program": "dft", "energy_above_hull_meV_per_atom": 13, "magnetic_order": "none"}, "notes_on_the_results": {"notes": ["Of the 4.32 that the ions add to the mean permittivity, 1.14 comes from the vibration at 112 cm⁻¹ (kinetic energy 57% Te and 41% Sr), 0.81 from that at 289 cm⁻¹ (90% Al) and 0.60 from that at 84 cm⁻¹ (56% Te and 43% Sr). The lowest vibration that adds 0.1 or more is at 40 cm⁻¹ (56% Te and 43% Sr), and adds 0.45. The polar vibrations' mean frequency, weighted by what each adds and taken over inverse squares, is 85 cm⁻¹.", "The lowest optical vibration's kinetic energy is 56% Te and 43% Sr, and the highest one's 91% Al.", "The remaining notes are on the crystal's structure and ground state.", "The crystal lies 13 meV per atom above another structure of this formula, one built by analogy with a form of BaAl₂Te₄, in space group P4/nbm."]}, "run_times": {"this_property": ["r²SCAN+rVV10 finite-difference Γ-point phonons with their ground state (7 atoms, 4×4×4 k-mesh): 31 s on 16 vCPUs (Intel Xeon).", "r²SCAN DFPT permittivity and Born charges with their ground state (7 atoms, 4×4×4 k-mesh, further k-points of its own for the field's response): 40 s on 4 vCPUs (Intel Xeon).", "Together these used 11 vCPU-minutes."]}}